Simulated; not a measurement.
{"material": "Zr2TlC", "space_group": "P6_3/mmc (194)", "method": "Plane-wave PAW DFT in our DFT code, on a perfect, fully ordered crystal, which may really be disordered, or stable only at another pressure or temperature. The main method, r²SCAN, relaxed it at 0 K within its space group, and searched its primitive cell for a lower electronic or magnetic state. Its Fermi surface is in r²SCAN, PBEsol, LAK (the meta-GGA of Lebeda, Aschebrock and Kümmel), HSE06 and r²SCAN with spin–orbit coupling, all from that structure and any moments, with no further search. Spin–orbit coupling is left out unless it's named. The interpolated bands were cut into sheets at a row of energies, for a thermal mean at 295 K, and Chambers's formula was summed over the electrons' semiclassical orbits on them, without magnetic breakdown. Except in any section on phonons, the scattering isn't calculated. Every state is assumed to have either the same mean free path λ or the same relaxation time, whose size then cancels from the weak-field Hall coefficient.", "definitions": "The Hall tensor R is that of E = (R B) × J, and is negative for electrons. Its mean is a third of its trace. The Hall density is 1/|eR|, from that mean, and counts the carriers only for a single round pocket. ρλ is the resistivity times an equal path, and its mean is that of the mean conductivity. The Hall mobility is the size of the mean R over the mean resistivity, so in an anisotropic metal it mixes directions. It's left out where the anisotropy is extreme, or puts it above the mobility for every choice of axes. The ballistic conductance is per area of the named plane. x lies along a, y in the plane of a and b, and z at right angles to both.", "tests": "Our tests, as shares of a Hall tensor's largest component (or of 0.5e-10 m³/C, if that is more), for assumed scattering: in the main method, finer meshes and sheets moved about 4,000 metals' tensors at 0 K by a median 0.3%, about one in 100 by over 10%, and the worst by 56%. Our own sum over the triangles stands in for the orbits where the usual sheets failed, where ρλ differs over tenfold between directions, or where the tensors at 0 and 295 K lie very far apart. In PBEsol, VASP with BoltzTraP2 repeated 131 cells of up to 8 atoms within a median 2.5% for equal paths and 5% for equal times, though a tenth were over about 20% off, and the worst 73%. The finer settings moved the mean transverse magnetoresistance at 100 T nm by a median 0.3% of itself and up to 20%, where it's over 0.001%. HSE06's k-mesh is twice as coarse as the others', and neither it nor the phonons' meshes were tested.", "lab_check": "Our Hall coefficients missed their lab check, which was fixed beforehand for equal paths. In 15 nonmagnetic compounds at room temperature, two of them silicides and none an aluminide, the main method's differed from the measured ones by a median 59%, with one sign wrong, and 5 of 14 elements' signs were wrong too. For equal times the compounds' differed by 57%, with no sign wrong. With the phonons' own scattering they differed by 39%, with no sign wrong, in the 14 that gave a value. Most of the measurements are of films or were read off figures, and three doubtful ones were left out. Other studies of three of our worst misses, which we looked for only afterwards, differ from those used by up to tenfold and lie nearer to ours, so these figures may overstate our errors up to twofold.", "series": ["Crystals in P6_3/mmc with 2 C, 2 Tl and 4 X in the primitive cell: Hall coefficients", "Crystals in P6_3/mmc with 2 C, 4 Zr and 2 X in the primitive cell: Hall coefficients"], "doubts": ["Some of these results are doubtful; see the notes after them."], "with_the_phonons'_scattering": "Its phonons weren't calculated, so its stability is unchecked too.", "Hall_coefficient_at_295_K_for_assumed_scattering_1e-10_m3_C": {"r²SCAN": {"equal_mean_free_paths": {"field along a": 15.3, "field along c": 5.02, "mean": 11.9}, "equal_relaxation_times": {"field along a": 10.4, "field along c": 2.81, "mean": 7.88}}, "PBEsol": {"equal_mean_free_paths": {"field along a": 11.4, "field along c": 5.41, "mean": 9.38}, "equal_relaxation_times": {"field along a": 7.93, "field along c": 3.1, "mean": 6.32}}, "LAK": {"equal_mean_free_paths": {"field along a": 12.9, "field along c": 5.22, "mean": 10.3}, "equal_relaxation_times": {"field along a": 8.66, "field along c": 3.0, "mean": 6.77}}, "HSE06": {"equal_mean_free_paths": {"field along a": 6.98, "field along c": 5.34, "mean": 6.43}, "equal_relaxation_times": {"field along a": 4.42, "field along c": 2.96, "mean": 3.93}}, "r²SCAN with spin–orbit coupling": {"equal_mean_free_paths": {"field along a": 17.6, "field along c": 4.71, "mean": 13.3}, "equal_relaxation_times": {"field along a": 10.2, "field along c": 2.6, "mean": 7.67}}}, "its_mean_for_equal_paths": {"sign": "All 5 methods with a value have it positive, though they share that assumption.", "range_across_methods_1e-10_m3_C": 6.87, "as_percent_of_their_mean_size": 67.0}, "from_that_mean": {"r²SCAN": {"sign": "as of holes", "Hall_density_1e22_per_cm3": 0.526, "Hall_density_per_atom": 0.0975, "Hall_mobility_for_each_nm_of_path_cm2_V_s": 5.47}, "PBEsol": {"sign": "as of holes", "Hall_density_1e22_per_cm3": 0.665, "Hall_density_per_atom": 0.123, "Hall_mobility_for_each_nm_of_path_cm2_V_s": 4.33}, "LAK": {"sign": "as of holes", "Hall_density_1e22_per_cm3": 0.603, "Hall_density_per_atom": 0.112, "Hall_mobility_for_each_nm_of_path_cm2_V_s": 4.75}, "HSE06": {"sign": "as of holes", "Hall_density_1e22_per_cm3": 0.971, "Hall_density_per_atom": 0.18, "Hall_mobility_for_each_nm_of_path_cm2_V_s": 2.88}, "r²SCAN with spin–orbit coupling": {"sign": "as of holes", "Hall_density_1e22_per_cm3": 0.47, "Hall_density_per_atom": 0.0872, "Hall_mobility_for_each_nm_of_path_cm2_V_s": 6.06}}, "by_band_in_r²SCAN_for_equal_paths": {"about": "The bands near the Fermi level, upwards in energy, but for those with next to no part. Two that a screw axis sticks together on a face of the zone count as one.", "bands": [{"percent_of_the_conductivity": 27.8, "part_of_the_mean_Hall_coefficient_1e-10_m3_C": 0.682}, {"percent_of_the_conductivity": 71.3, "part_of_the_mean_Hall_coefficient_1e-10_m3_C": 14.1}, {"percent_of_the_conductivity": 0.9, "part_of_the_mean_Hall_coefficient_1e-10_m3_C": -2.9}]}, "magnetoresistance": {"about": "The rise of the resistivity in a field, in % and to no finer than 0.001, for equal paths. It depends only on the field times the path. A mean is over fields and currents along x, y and z. These values have no lab check.", "transverse_mean": {"r²SCAN": {"100 T nm": 2.2, "1000 T nm": 44.0}, "PBEsol": {"100 T nm": 2.0, "1000 T nm": 44.0}, "LAK": {"100 T nm": 2.2, "1000 T nm": 43.0}, "HSE06": {"100 T nm": 2.4, "1000 T nm": 48.0}, "r²SCAN with spin–orbit coupling": {"100 T nm": 2.3, "1000 T nm": 66.0}}, "longitudinal_mean": {"r²SCAN": {"100 T nm": 0.48, "1000 T nm": 7.5}, "PBEsol": {"100 T nm": 0.41, "1000 T nm": 6.5}, "LAK": {"100 T nm": 0.47, "1000 T nm": 7.1}, "HSE06": {"100 T nm": 0.41, "1000 T nm": 6.5}, "r²SCAN with spin–orbit coupling": {"100 T nm": 0.39, "1000 T nm": 7.3}}, "in_r²SCAN_at_100_T_nm": {"field along x": {"current along x": 0.4, "current along y": 0.93, "current along z": 4.9}, "field along y": {"current along x": 0.91, "current along y": 0.47, "current along z": 5.1}, "field along z": {"current along x": 0.6, "current along y": 0.6, "current along z": 0.55}}}, "Fermi_surface": {"r²SCAN": {"rho_lambda_1e-16_ohm_m2": {"along a": 16.0, "along c": 77.1, "mean": 21.7}, "mean_speed_1e5_m_s": 6.67, "ballistic_conductance_1e15_S_m2": {"(0001)": 0.146, "(10-10)": 0.423, "(11-20)": 0.405, "(10-11)": 0.416}}, "PBEsol": {"rho_lambda_1e-16_ohm_m2": {"along a": 16.0, "along c": 73.4, "mean": 21.7}, "mean_speed_1e5_m_s": 6.2, "ballistic_conductance_1e15_S_m2": {"(0001)": 0.15, "(10-10)": 0.421, "(11-20)": 0.405, "(10-11)": 0.415}}, "LAK": {"rho_lambda_1e-16_ohm_m2": {"along a": 16.1, "along c": 76.1, "mean": 21.8}, "mean_speed_1e5_m_s": 6.8, "ballistic_conductance_1e15_S_m2": {"(0001)": 0.148, "(10-10)": 0.42, "(11-20)": 0.404, "(10-11)": 0.414}}, "HSE06": {"rho_lambda_1e-16_ohm_m2": {"along a": 16.3, "along c": 85.0, "mean": 22.3}, "mean_speed_1e5_m_s": 7.79, "ballistic_conductance_1e15_S_m2": {"(0001)": 0.136, "(10-10)": 0.413, "(11-20)": 0.395, "(10-11)": 0.407}}, "r²SCAN with spin–orbit coupling": {"rho_lambda_1e-16_ohm_m2": {"along a": 16.0, "along c": 84.5, "mean": 21.9}, "mean_speed_1e5_m_s": 6.31, "ballistic_conductance_1e15_S_m2": {"(0001)": 0.137, "(10-10)": 0.42, "(11-20)": 0.403, "(10-11)": 0.414}}}, "at_0_K": {"Hall_coefficient_1e-10_m3_C": {"r²SCAN": {"equal_mean_free_paths": {"field along a": 27.2, "field along c": 5.24, "mean": 19.9}, "equal_relaxation_times": {"field along a": 18.3, "field along c": 2.96, "mean": 13.2}}}, "largest_change_of_a_component_with_finer_meshes_and_sheets_in_r²SCAN": {"equal_mean_free_paths": {"1e-10_m3_C": 0.023, "percent_of_the_largest_component": 0.1}, "equal_relaxation_times": {"1e-10_m3_C": 0.03, "percent_of_the_largest_component": 0.2}}}, "copper_calculated_likewise": {"Hall_coefficient_at_295_K_1e-10_m3_C": {"with_the_phonons'_scattering": {"r²SCAN": -0.399, "PBEsol": -0.389, "RPBE": -0.477}, "equal_mean_free_paths": {"r²SCAN": -0.357, "PBEsol": -0.358, "LAK": -0.35, "HSE06": -0.375}, "equal_relaxation_times": {"r²SCAN": -0.452, "PBEsol": -0.453, "LAK": -0.444, "HSE06": -0.472}}, "transverse_magnetoresistance_at_100_T_nm_percent": {"r²SCAN": 0.027, "PBEsol": 0.027, "LAK": 0.027, "HSE06": 0.028}}, "structure_in_r²SCAN": {"conventional_cell": {"lengths_A": [3.38, 3.38, 15.0022], "angles_deg": [90.0, 90.0, 120.0]}, "primitive_vectors_A": [[3.38, 0.0, 0.0], [-1.69, 2.9272, 0.0], [0.0, 0.0, 15.0022]], "fractional_sites": [["Zr", 0.3333, 0.6667, 0.5819], ["Zr", 0.6667, 0.3333, 0.0819], ["Zr", 0.6667, 0.3333, 0.4181], ["Zr", 0.3333, 0.6667, 0.9181], ["Tl", 0.3333, 0.6667, 0.25], ["Tl", 0.6667, 0.3333, 0.75], ["C", 0.0, 0.0, 0.0], ["C", 0.0, 0.0, 0.5]]}, "notes_on_the_results": {"doubts": ["In HSE06 the program warned of a possible lower state, with a gap or unpaired spins, though true metals can get that warning too. None was searched for.", "In r²SCAN its ρλ differs 4.8-fold between directions, so a polycrystal's Hall coefficient can lie far from this mean."]}, "run_times": ["r²SCAN relaxation of the crystal, with a search for lower electronic states, in our DFT code (8 atoms): 44 s on 32 vCPUs (AMD EPYC).", "r²SCAN Fermi sheets at 295 K, with their orbits in a magnetic field, in our DFT code (8 atoms): 151 s on 16 vCPUs (Intel Xeon).", "r²SCAN Fermi sheets at 0 K, with their orbits in a magnetic field, in our DFT code, 2 runs (8 atoms): 13 to 33 s each on 16 vCPUs (AMD EPYC, Intel Xeon).", "PBEsol Fermi sheets at 295 K, with their orbits in a magnetic field, in our DFT code (8 atoms): 179 s on 16 vCPUs (Intel Xeon).", "LAK Fermi sheets at 295 K, with their orbits in a magnetic field, in our DFT code (8 atoms): 80 s on 16 vCPUs (Intel Xeon).", "HSE06 Fermi sheets at 295 K, with their orbits in a magnetic field, in our DFT code (8 atoms): 100 s on 16 vCPUs (AMD EPYC).", "r²SCAN with spin–orbit coupling Fermi sheets at 295 K, with their orbits in a magnetic field, in our DFT code (8 atoms): 91 s on 16 vCPUs (AMD EPYC)."]}